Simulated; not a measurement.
{"formula": "Y2Pd3Ag4", "space_group": "C2/m", "property": "relaxed structure and formation energy", "method": {"name": "r²SCAN", "program": "dft", "known_error": "On alloys and other crystals with few anions or none in our tests, it missed measured formation enthalpies by 0.05 eV per atom and volumes by 1.5% on average. Its competing phases and elements may have used any of our builds. Put on one zero, their energies agreed within 0.13 meV per atom in nine of ten, but about one magnetic run in fifty ended in another state."}, "notes": ["A learned potential took the relaxation's first steps, and DFT finished it. No distortion of lower symmetry was looked for, except any that an order of spins or orbitals brings, so the crystal may be unstable against one.", "The hull is built from a list of measured and predicted phases of these elements, in the same method. Most of those were relaxed by a learned potential and then loosely by DFT, which in a few left the potential's cell as it was.", "In our tests the cohesive energies of 22 transition metals missed by 0.4 eV per atom on average, and a compound carries its elements' errors in proportion.", "The states at the Fermi level are averaged over about 0.1 eV.", "A label such as Pd1 counts that element's sites, in the structure's order.", "The formation energy is relative to hcp Y (ferromagnetic in r²SCAN, unlike the real metal; the moments lower that metal by about 40 meV per Y atom), fcc Pd (ferromagnetic in r²SCAN, unlike the real metal; the moments lower that metal by about 10 meV per Pd atom) and fcc Ag.", "Our list of phases has no other structure of this formula, so none was compared."], "structure": {"cell": {"a": 9.837, "b": 4.191, "c": 8.85, "beta": 114.38}, "sites": [["Y", "4i", 0.3294, 0, 0.7651], ["Pd", "2a", 0, 0, 0], ["Pd", "4i", 0.3418, 0, 0.4448], ["Ag", "4i", 0.0036, 0, 0.3392], ["Ag", "4i", 0.3325, 0, 0.1105]], "relaxed_in": "r²SCAN", "before_relaxation": {"source": "a calculated one from the Alexandria database", "space_group": "C2/m", "cell": {"a": 9.903, "b": 4.24, "c": 8.92, "beta": 114.05}, "sites": [["Y", "4i", 0.3297, 0, 0.765], ["Pd", "2a", 0, 0, 0], ["Pd", "4i", 0.3408, 0, 0.4446], ["Ag", "4i", 0.0038, 0, 0.3394], ["Ag", "4i", 0.3326, 0, 0.1106]]}}, "values": {"formation_energy_eV_per_atom": -0.473, "energy_above_hull_meV_per_atom": 66, "cohesive_energy_eV_per_atom": 4.03, "band_gap_eV": 0.0, "states_at_fermi_level_per_eV_per_atom": 0.41, "unenhanced_sommerfeld_coefficient_mJ_per_K2_per_mol_of_atoms": 0.98, "density_g_per_cm3": 9.28, "volume_Å3_per_atom": 18.46, "magnetic_order": "none", "dimensions_of_bonding": 3, "is_polar": false, "nearest_neighbours_Å": {"Pd–Ag": 2.82, "Y–Pd": 2.85, "Ag–Ag": 2.87}, "neighbours": {"Y": "5 Pd (2 at 2.85, 1 at 2.89 and 2 at 2.94 Å) and 7 Ag at 3.02 to 3.10 Å [cuboctahedron]", "Pd1": "4 Y at 2.94 Å and 8 Ag (2 at 2.99, 2 at 3.00 and 4 at 3.06 Å) [cuboctahedron]", "Pd2": "6 Ag at 2.82 to 3.06 Å, 3 Y (2 at 2.85 and 1 at 2.89 Å) and 3 Pd (1 at 2.85 and 2 at 3.17 Å) [cuboctahedron]", "Ag1": "6 Pd at 2.82 to 3.06 Å, 3 Ag (1 at 2.88 and 2 at 2.92 Å) and 3 Y (1 at 3.02 and 2 at 3.03 Å) [cuboctahedron]", "Ag2": "4 Ag (2 at 2.87 and 2 at 2.92 Å), 4 Pd (1 at 2.92, 1 at 3.00 and 2 at 3.06 Å) and 4 Y (2 at 3.04 and 2 at 3.10 Å) [cuboctahedron]"}, "lowest_mixture_of_other_formulas": [{"formula": "Y2Pd5Ag", "space_group": "Pbam", "share_of_atoms": 0.533, "formation_energy_eV_per_atom": -0.826, "structure_is_by_analogy": true}, {"formula": "Y14Ag51", "space_group": "P-6", "share_of_atoms": 0.413, "formation_energy_eV_per_atom": -0.239, "structure_is_from": "the Materials Project"}, {"formula": "Ag", "share_of_atoms": 0.054}], "energy_above_that_mixture_meV_per_atom": 66}, "notes_on_the_results": {"notes": ["No lower state came from starting with parallel or opposed spins."]}, "run_times": {"relaxation_and_ground_state": ["The learned potential PET-MAD, first guess at the structure, which DFT may not use (9 atoms): 13 s on 4 vCPUs (AMD EPYC).", "r²SCAN single point, 3 runs (9 atoms): from 14 s (64 k-points, spin-polarised) to 27 s (240 k-points, light settings) on 4 vCPUs, summing to 55 s.", "r²SCAN single point, 9 runs: from 6 s (9 atoms, 240 k-points, spin-polarised, light settings) to 34 s (18 atoms, 120 k-points, spin-polarised, light settings) on 16 vCPUs (AMD EPYC), summing to 2.7 min.", "r²SCAN relaxation, 2 runs (9 atoms, 5 steps): 12 s (240 k-points) and 22 s (576 k-points) on 16 vCPUs (AMD EPYC).", "r²SCAN single point with band energies (9 atoms, 288 k-points, bands at 432 k-points): 18 s on 16 vCPUs (AMD EPYC).", "Together these used 61 vCPU-minutes."]}}